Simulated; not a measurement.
{"formula": "Mg3ZnO4", "space_group": "P-43m", "property": "point defect", "of": {"defect": "interstitial H"}, "method": {"name": "r²SCAN supercell at one k-point, searched from several starting structures in PBEsol, corrected for its size, and set against HSE06's band edges", "program": "VASP 6.6.1, with our DFT code for the band edges and the permittivity, and pydefect 0.10.1 for the correction"}, "notes": ["Charges from +1 to −1 were calculated, in a supercell of 72 atoms whose images lie 10.2 Å apart. There, at one mean-value k-point, away from Γ, VASP relaxed ten defect structures with PBEsol, and then, with r²SCAN, the best at each charge that the defect held. A relaxation stops, often at its first step in the second functional, once it is predicted to gain under 4 meV more in the first or 8 meV in the second, and that gain is counted. One that runs out of steps may have up to 50 meV left. The size correction (after Kumagai and Oba) uses a static permittivity of 6.3.", "Only its likeliest places were calculated, so a lower one may have been missed. Only the nearest neighbours are listed, so longer bonds may be left out. HSE06 often makes so wide a gap too narrow, by a few tenths of an eV or, in the widest, by over 2 eV, so levels may lie further from one edge or both than is given, and one just inside the true gap may be missed. The edges' error also passes into the formation energies of charged states, and of those with a shallow or localised carrier.", "The remaining notes are on the crystal's structure and ground state.", "The gap in r²SCAN is typically 20 to 30% too narrow, by our tests."], "caution": "Some of these results are doubtful; see the notes after them.", "structure": {"cell": {"a": 4.557}, "sites": [["Mg", "3c", 0, 0.5, 0.5], ["Zn", "1a", 0, 0, 0], ["O", "4e", 0.2518, 0.2518, 0.2518]], "relaxed_in": "r²SCAN", "starting_structure": "a calculated one from the Alexandria database"}, "values": {"host_band_gap_eV": 4.45, "stable_charges": null, "transition_levels": [{"charges": "+1/0", "above_valence_band_eV": null, "below_conduction_band_eV": null}, {"charges": "0/-1", "above_valence_band_eV": null, "below_conduction_band_eV": null}], "formation_energy_with_fermi_level_at_valence_band_top_eV": {"+1": -1.42, "0": null, "-1": 6.21}, "formation_energy_with_fermi_level_in_mid_gap_eV": 0.81, "growth_for_these_energies": {"favours_the_defect": "most", "chemical_potentials_from_elements_at_0_K_eV": {"H": -0.71}, "in_equilibrium_with": ["H₂ gas at 1000 K and 1 bar"]}, "unpaired_electrons": {"+1": 0, "0": 1, "-1": 0}}, "ground_state": {"method": "r²SCAN", "program": "our DFT code", "energy_above_hull_meV_per_atom": 107, "magnetic_order": "none"}, "notes_on_the_results": {"notes": ["Aligned by the mean electrostatic potential, HSE06's valence-band top lies 0.87 eV below r²SCAN's, and its conduction-band bottom 0.23 eV above r²SCAN's, whose gap is 3.36 eV with the supercell's settings. Unless it is said below, a deep level stays put while those edges move, so its depth changes by that edge's shift.", "The charges' crossing (+1/−1) lies 3.82 eV above the valence-band top.", "At a charge of +1, it has 1 O at 0.98 Å. At a charge of −1, it has 1 Zn at 1.74 Å and 3 Mg at 1.87 Å. At a charge of 0 the defect has the localised electron. 31% of its orbital is on one Zn, with 48% in all on four O and 7% on one H nearby. The Zn's 3 bonds to O, of 1.90 to 1.96 Å, lengthen by between 0.03 and 0.09 Å. The Zn moves 0.18 Å relative to those neighbours. Farther out, one H at 2.09 Å moves most, by 0.99 Å.", "The following capture's numbers are only for information, and aren't settled, since the energy of one of its two charges isn't. At a charge of 0 the defect can capture a hole from the valence-band top, which frees 3.66 eV. The atoms then move, by 3.5 amu^½ Å in mass-weighted distance, and give 1.33 eV to phonons, so the emission peaks at 2.33 eV. Of that relaxation, 0.33 eV is the correction for the cell's size, mostly for the ions' polarisation beyond it. The motion and its forces are only those within the cell. By the forces that set off that motion, the phonons' mean energy is 140 meV, and so the Huang–Rhys factor is 9.5. That makes the band 1.02 eV wide at half its height in the cold, and 1.02 eV at 300 K. The two states' parabolas cross 1.0 eV up, which is the classical barrier to capture without light. Any error in HSE06's gap passes into these energies.", "At a charge of 0 the electron is loosely trapped. In our tests such ones came out up to 1.1 eV deeper than in HSE06, so that charge's energy and levels aren't settled.", "These numbers aren't settled, and are only for information. The charges that came out stable are +1, 0 and −1. With the Fermi level at the valence-band top, the formation energy came out at 2.24 eV at a charge of 0. A localised carrier's energy is from an orbital of the distorted cell without it, and moves with its band edge from r²SCAN to HSE06. Counted from the valence-band top, the runs put the level (+1/0) at 3.66 eV and the level (0/−1) at 3.98 eV.", "H₂ is taken as no richer than at 1000 K and 1 bar, and all else is at 0 K. Steam and hydrogen's other gaseous compounds are counted only as solids at 0 K, so in a crystal that hydrogen reduces easily the true formation energy is higher. With the Fermi level less than 1.42 eV above the valence-band top its energy is below zero, so it would form until it had pushed the Fermi level back.", "The remaining notes are on the crystal's structure and ground state.", "Another structure of this formula, one from the Materials Project in space group Pm-3m, lies 85 meV per atom below the crystal."], "on_the_method": {"known_error": "This sort of defect wasn't checked systematically, but donors' levels deeper than 0.1 eV were 0.4 eV from measured ones on average, and anion vacancies' 0.6 eV; formation energies were 0.5 eV off for Schottky and Frenkel pairs, nearly all in halides, and a like calculation of neutral oxygen vacancies was 0.8 eV off."}}, "run_times": {"this_property": ["Our DFT code, r²SCAN single point (8 atoms, 5×5×5 k-mesh): 5 s on 4 vCPUs (AMD EPYC).", "Our DFT code, HSE06 single point with band energies (8 atoms, 54 k-points, bands at 1 k-point): 9 s on 16 vCPUs (AMD EPYC).", "Our DFT code, r²SCAN single point with band energies (8 atoms, 256 k-points, bands at 4 k-points): 7 s on 4 vCPUs (AMD EPYC).", "Our DFT code, r²SCAN DFPT Γ-point phonons, permittivity and Born charges with their ground state (8 atoms, 5×5×5 k-mesh, further k-points of its own for the field's response): 24 s on 4 vCPUs (AMD EPYC).", "pydefect, finite-size charge corrections, 13 runs: 2 to 3 s each on 4 vCPUs (AMD EPYC), summing to 34 s.", "Its runs, timed or not, include those on the perfect crystal, and any on an element, but not those behind its hull of competing phases."]}}